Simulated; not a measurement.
{"formula": "K4TlPu3O12", "space_group": "I4/m", "property": "Bader charges", "method": {"name": "r²SCAN+U (U = 1 eV on Pu), with Bader's analysis of the density", "program": "our DFT code", "known_error": "In our tests on over 100 crystals, our DFT code's and VASP's mean charges of an element differed by 0.01 e in the median, and by about 0.3 e at most, in perchlorates, where our DFT code's match a calculation with all the electrons."}, "notes": ["Sites are numbered by element in the order of the structure's list, and are given only where an element's atoms differ by 0.05 e or more.", "A Bader charge is not an oxidation state: in a salt it's usually smaller, and in an alloy it also counts how the atoms share the space.", "Our own script averages the atoms' charges, and gives any maximum of the density on a bond between two like atoms of a non-metal or metalloid to those atoms.", "The values leave out spin–orbit coupling.", "The remaining notes are on the crystal's structure and ground state.", "With spin–orbit coupling a gap in r²SCAN+U is usually too narrow, so it needn't be nearer the real one than the gap without.", "r²SCAN+U can choose the wrong magnetic order, or give one to a crystal that really has none.", "With a U, an order of the f orbitals can distort a crystal far more than it really does."], "caution": "The crystal's structure or ground state is in some doubt; see the notes after the results.", "values": {"mean_charges_e": {"K": 0.87, "Tl": 0.88, "Pu": 2.71, "O": -1.04}, "charges_of_unlike_sites_e": {"Pu1": 2.75, "Pu2": 2.69, "O1": -1.16, "O2": -0.96, "O3": -0.95, "O4": -1.11}, "mean_basin_volumes_Å3": {"K": 19.1, "Tl": 23.9, "Pu": 13.9, "O": 15.4}}, "structure": {"cell": {"a": 8.638, "c": 8.774}, "sites": [["K", "8f", 0.25, 0.25, 0.25], ["Tl", "2a", 0, 0, 0], ["Pu", "2b", 0, 0, 0.5], ["Pu", "4c", 0, 0.5, 0], ["O", "4d", 0, 0.5, 0.25], ["O", "4e", 0, 0, 0.2887], ["O", "8h", 0.0418, 0.2927, 0], ["O", "8h", 0.2593, 0.5402, 0]], "relaxed_in": "r²SCAN+U (U = 1 eV on Pu)", "starting_structure": "a calculated one from the Alexandria database"}, "ground_state": {"method": "r²SCAN+U", "program": "our DFT code", "energy_above_hull_meV_per_atom": 62, "magnetic_order": "ferromagnetic"}, "notes_on_the_results": {"notes": ["The remaining notes are on the crystal's structure and ground state.", "The crystal's relaxation began in space group Im-3m with 20 atoms in the primitive cell, and didn't keep that symmetry.", "The ground state's moments on plutonium are the spins alone, without the orbital moments that spin–orbit coupling brings. The real moments on plutonium, and their order, may be quite different, or they may vanish."]}, "run_times": {"this_property": ["Our DFT code, r²SCAN+U single point with Bader charges (20 atoms, 5×5×5 k-mesh, spin-polarised): 85 s on 16 vCPUs (Intel Xeon)."]}}